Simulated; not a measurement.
{"defect": "a dangling bond on Si, backed by two N and one O", "passivant": "S", "place": "1.9 Å into the amorphous Si₄O₅N₂ from interface 1, Si(001) under Si₄O₅N₂", "stack": "Si₄O₅N₂ on Si(001)", "series": ["one dangling bond's passivants (at H150, a dangling bond on Si, backed by two N and one O) in a stack of Si₄O₅N₂ on Si(001), by the passivant", "S on the dangling bonds in a stack of Si₄O₅N₂ on Si(001)"], "model": "The clean cell has 236 atoms and is 11.5 × 11.5 Å in the plane. It repeats 18 Å of Si and 11 Å of amorphous Si₄O₅N₂, with no vacuum. In the plane the Si has r²SCAN's lattice constant (a = 5.444 Å). The film is one small, fully bonded network of about 2.4 g/cm³, which stands in for the glass. The channel's atoms with one, two and three bonds to O or N number 4, 4 and 1 at interface 1, and 4, 5 and 3 at interface 2. The cell is one of 48 networks that were annealed by switching bonds under a model of springs, with six H atoms on chosen sorts of site. The learned potential PET-MAD relaxed the lowest, and r²SCAN chose among eight for a low energy, a clean gap, a small field in the channel and a usual density. The cell was aged until 47 anneals and pushes with PET-MAD proposed nothing that r²SCAN put 0.01 eV lower. r²SCAN then relaxed its atoms and its period. A real interface has many local structures, and this is only one.", "method": "Plane-wave PAW DFT in our DFT code, with waves that fade out about a cutoff of 510 eV and end at 561, the one k-point (¼, ¼, ¼) and 0.01 eV of Gaussian smearing. The meta-GGA r²SCAN and the screened hybrid HSE06 each relaxed all the atoms, at a fixed lattice. The learned potential PET-MAD, which knows no charge, relaxed 12 starts of the bare defect and 40 with the passivant, and proposed their forms. Rough neutral single points, and then the relaxed states' orbitals, suggested which charges could be stable with the Fermi level between about -1.6 and 2.7 eV on HSE06's scale below. No charge past ±4 was tried, nor past ±2 in a cell that differs from the clean one only by an O atom or an added H. r²SCAN relaxed the likeliest forms, and any that were built by rule, with the charge +1, 0 or −1 when bare and +1, 0 or −1 with the passivant. In each charge that the passivated one held, it also relaxed any new form among the lowest two that another learned potential found from those forms and 32 or more distortions. For the passivated defect that search had two rounds, whose starts and forms are counted together, repeats included. The second had more and other distortions, and handed up to twice as many forms to r²SCAN. HSE06 relaxed the lowest of them, and further starts. Each charge's lowest state was then solved again with a free spin and a search for lower electronic states. A charge counts only if it stays at the defect, and its periodic images are removed by this study's own solution of Komsa and Pasquarello's model for layered dielectrics. The single points are only of the charges that HSE06 holds. So small a cell can't show a shallow level. A layer's band edges are calculated apart, in the same functional on a k-mesh, and lined up by the potential at its inner atoms. They are the bulk material's, and lack a thin layer's confinement, though a monolayer's are those of the lone sheet. A crystal's have r²SCAN's shift from spin–orbit coupling, which nothing else has, and a glass's lie in the tails of its bands. No energy has vibrations or temperature.", "known_errors": "Against 10 measured activation energies of H₂'s reaction with dangling bonds and of the H's loss, with zero-point terms, HSE06 was 0.35 eV off on average (16% of their size). That missed our marks, but beat predicting no change between like cases. The others' mean misses were: HISS 0.36 eV (17%), r²SCAN 0.39 eV (18%). At the Si and Ge of a channel, its barriers counted from H₂ in the gas were on average 0.33 eV too low (21%), and its energies to free an H atom 0.48 eV too high (18%). Some of the measured barriers count from H₂ dissolved in the oxide, which could move that first error by 0.1 eV (6%) either way. Those are all in Si, SiGe, SiC or SiO₂, and no other material's, passivant's or step's energy was checked. r²SCAN's anharmonic X–H stretches were on average 2.6% from 12 measured ones, some of them on free surfaces. That failed our check, as it did no better between like cases than predicting no change. Against 10 measured levels of dangling bonds at Si and SiC under SiO₂, HSE06 was 0.58 eV off on average (28% of the gap). That failed our check, as it did no better between like cases than predicting no change. On Si its +1/0 levels were on average 0.31 eV too low (28%), and its 0/−1 levels 0.13 eV too high (12%). On SiC those of a C adatom over a second-layer C, which may not be the measured centre, were 2.01 eV too high (62%). Against 46 measured levels of main-group defects in bulk crystals, placed in the middle of such stacks' channels, HSE06 gave a value for 43, and was 0.13 eV off on average (7% of the gap). That missed our marks, but beat predicting no change between like cases. Against 24 measured levels of transition metals placed likewise, HSE06 was 0.18 eV off on average (13% of the gap). That passed our check. Against 9 measured levels in insulators, which are less surely assigned, HSE06 gave a value for 7, and was 0.54 eV off on average (8% of the insulator's calculated gap), mostly too low. That missed our marks, but beat predicting no change between like cases. Against 36 measured valence offsets at insulators, HSE06 was 0.73 eV off on average (36% of their size), mostly too low. That missed our marks, but beat predicting no change between like cases. HSE06's isotropic hyperfine couplings were a median of 22% from 9 measured ones. That missed our marks, but beat predicting no change between like cases. A 4×4 k-mesh moved r²SCAN's formation energies of seven defects by up to 0.03 eV (about 1%) in a stack on Si that is 12 Å wide, and a Si vacancy's by 0.18 eV (about 5%) in one of 11 Å. The search for forms had one round unless the method says two, and it can miss a lower one, above all in a glass. After one round, a harder search put some charge over 0.1 eV lower in r²SCAN in 18 of 70 random defects, by 0.55 eV on average (19% of those formation energies) and up to 1.3. After two, a third round did so in 8 of 50 others, by 0.47 eV on average (23% of those formation energies) and up to 1.0. A state with fewer than two unpaired electrons had our DFT code's light search for lower electronic states, and its standard one lowered none of 180 such states. In 139 defects, VASP's r²SCAN levels on the same structures differed by 0.02 eV on average (0.8% of the first layer's HSE06 gap). In 73 cases drawn at random, a wider search from another seed found a passivated form over 0.1 eV lower in r²SCAN for 21, by up to 3.44 eV (74% of its binding energy). In 69 cases, VASP's r²SCAN binding energy on the same structures differed by 0.03 eV on average (0.5%).", "notes": ["The stack was built round an H atom at this site, so a larger passivant may have less room than one that was there as the insulator grew.", "In each charge the search preferred forms in which the passivant stays as a cap on that atom. One with other bonds can be lower.", "Bare: The defect may have further levels in its own layer's wider gap, since a charge whose orbital lies in the bands of Si can't be kept on it here.", "Bare: At a level outside the gap of Si, one of the two charges would in time give its carrier to those bands. It stays at the defect here, since this thin cell's gap is wider or its own atoms hold it.", "With the passivant: The defect may have further levels in its own layer's wider gap, since a charge whose orbital lies in the bands of Si can't be kept on it here."], "conventions": "Edges, levels and orbitals count from each functional's own valence edge of Si, where that layer comes nearest to the bare defect. A built-in field makes that edge vary with depth, which moves any energy that changes the charge. A binding energy is what it takes to remove the passivant, and a reaction energy is negative where passivation gives energy off. A solid element has its r²SCAN structure, a dense k-mesh, and no spin unless it's Cr, Mn, Fe, Co or Ni. An energy at an edge or at mid-gap has the Fermi level there in Si, and each defect in its lowest held charge. Atoms keep their numbers in the clean stack, added ones follow those, and z runs across the layers. Each near atom is at its periodic image nearest the defect, so a bond may cross the cell's edge. An IAO charge is an atom's charge in our DFT code's intrinsic atomic orbitals.", "band_edges_eV": {"HSE06": {"Si": {"valence": 0.0, "conduction": 1.13}, "amorphous Si₄O₅N₂": {"valence": -2.43, "conduction": 3.57}}, "HISS": {"Si": {"valence": 0.0, "conduction": 1.41}, "amorphous Si₄O₅N₂": {"valence": -2.76, "conduction": 4.1}}, "TASK": {"Si": {"valence": 0.0, "conduction": 1.0}, "amorphous Si₄O₅N₂": {"valence": -2.32, "conduction": 4.3}}, "r²SCAN": {"Si": {"valence": 0.0, "conduction": 0.76}, "amorphous Si₄O₅N₂": {"valence": -2.04, "conduction": 3.0}}, "G₀W₀ from HSE06, in the bulk crystal, on HSE06's scale, with no like correction to the defect's levels": {"known_error": "G₀W₀'s edges aren't shown to be better than the hybrids'. It has no vertex terms or vibrations, its gap of Si is 1.41 eV, or 26% over the 1.12 measured at room temperature, and a start from r²SCAN made seven crystals' gaps 6 to 15% narrower.", "Si": {"valence": -0.55, "conduction": 0.86}}}, "binding_energy_eV": {"against a free S atom": {"with both in charge 0": {"HSE06": 3.4, "HISS": 3.4, "r²SCAN": 3.58}, "with both in charge −1": {"HSE06": 4.54, "HISS": 4.66, "r²SCAN": 4.79}, "at the valence edge": {"HSE06": 2.27, "HISS": 2.11, "r²SCAN": 2.89}, "at mid-gap": {"HSE06": 2.94, "HISS": 2.82, "r²SCAN": 3.5}, "at the conduction edge": {"HSE06": 4.06, "HISS": 4.09, "r²SCAN": 4.18}}}, "reaction_energy_at_mid-gap_eV": {"exchanging atoms with orthorhombic S₈": {"HSE06": -0.1, "HISS": -0.12, "r²SCAN": -0.55}, "from H₂S, giving off H₂": {"HSE06": 0.33, "HISS": 0.37, "r²SCAN": -0.27}}, "effect on the gap of Si": {"bare, it has the charge +1 across the gap, as a fixed charge or an ionised donor; with the passivant, it has a deep level in the gap": ["HSE06"], "bare, it has a deep level in the gap; with the passivant, it has a deep level in the gap": ["HISS", "TASK", "r²SCAN"]}, "lowest_held_charges_as_the_Fermi_level_rises_through_that_gap": {"bare": {"HSE06": ["+1"], "HISS": ["+1", "0"], "TASK": ["+1", "0"], "r²SCAN": ["+1", "0"]}, "passivated": {"HSE06": ["0", "−1"], "HISS": ["0", "−1"], "TASK": ["0", "−1"], "r²SCAN": ["0", "−1"]}}, "charge_transition_levels_eV": {"bare": {"+1/0": {"HSE06": 1.13, "HISS": 1.29, "TASK": 0.68, "r²SCAN": 0.69}, "0/−1": {"HSE06": 1.59, "HISS": 1.98, "TASK": 1.59, "r²SCAN": 1.36}}, "passivated": {"0/−1": {"HSE06": 0.46, "HISS": 0.72, "TASK": 0.02, "r²SCAN": 0.16}}}, "agreement_of_the_functionals": {"spread_of_the_binding_energy_at_mid-gap": "0.68 eV, or 23% of HSE06's binding energy", "all_give_the_reaction_with_the_elements_one_sign": true}, "bare_at_mid-gap_in_HSE06": [{"charge": "+1", "net_spin_moment_mu_B": 0, "atoms": [{"atom": "Si149", "bonds_angstrom": {"O197": 1.597, "N126": 1.69, "N128": 1.751, "N131": 1.891}, "bond_angles_degrees": [86.8, 87.5, 114.0, 119.5, 120.1, 120.6], "iao_charge": 1.62, "iao_charge_in_the_clean_stack": 1.38}], "new_bonds_angstrom": {"N131–Si149": 1.89}, "largest_move_of_a_host_atom_angstrom": {"within 5 Å": 0.8, "beyond": 0.16}, "included_correction_for_periodic_images_eV": 0.1}], "passivated_in_HSE06": [{"charge": "0", "net_spin_moment_mu_B": 1, "atoms": [{"atom": "S237", "bonds_angstrom": {"Si149": 2.104}, "iao_charge": -0.22}, {"atom": "Si149", "bonds_angstrom": {"O197": 1.624, "N126": 1.744, "N128": 1.772, "S237": 2.104}, "bond_angles_degrees": [95.4, 105.5, 106.0, 110.5, 118.5, 121.5], "iao_charge": 1.4, "iao_charge_in_the_clean_stack": 1.38}], "new_bonds_angstrom": {"Si149–S237": 2.1}, "largest_move_of_a_host_atom_angstrom": {"within 5 Å": 0.16, "beyond": 0.04}, "hirshfeld_spins": {"S237": 0.8}, "hyperfine_couplings_MHz": [{"atom": "S237", "isotope": "S-33", "isotropic": 15.0, "principal_values": [-69.3, -68.9, 183.2]}, {"atom": "O190", "isotope": "O-17", "isotropic": -42.8, "principal_values": [-55.1, -36.7, -36.6]}, {"atom": "O197", "isotope": "O-17", "isotropic": -24.1, "principal_values": [-43.9, -14.3, -14.2]}, {"atom": "Si149", "isotope": "Si-29", "isotropic": 26.7, "principal_values": [24.9, 26.7, 28.4]}], "localised_orbitals": [{"eV": -1.97, "spin": "up", "filling": 1.0, "share_on_the_near_atoms": 0.38, "largest_shares": {"S237": 0.3}}, {"eV": -1.62, "spin": "down", "filling": 1.0, "share_on_the_near_atoms": 0.36, "largest_shares": {"S237": 0.28}}, {"eV": 0.65, "spin": "down", "filling": 0.0, "share_on_the_near_atoms": 0.96, "largest_shares": {"S237": 0.74}}], "included_correction_for_periodic_images_eV": 0.0}, {"charge": "−1", "net_spin_moment_mu_B": 0, "atoms": [{"atom": "S237", "bonds_angstrom": {"Si149": 1.985}, "iao_charge": -0.71}, {"atom": "Si149", "bonds_angstrom": {"O197": 1.652, "N126": 1.8, "N128": 1.825, "S237": 1.985}, "bond_angles_degrees": [98.0, 99.8, 109.6, 111.9, 112.7, 123.8], "iao_charge": 1.28, "iao_charge_in_the_clean_stack": 1.38}], "new_bonds_angstrom": {"Si149–S237": 1.98}, "largest_move_of_a_host_atom_angstrom": {"within 5 Å": 0.48, "beyond": 0.27}, "localised_orbitals": [{"eV": 0.24, "spin": "both", "filling": 1.0, "share_on_the_near_atoms": 0.97, "largest_shares": {"S237": 0.78}}, {"eV": 0.35, "spin": "both", "filling": 1.0, "share_on_the_near_atoms": 0.95, "largest_shares": {"S237": 0.73}}], "included_correction_for_periodic_images_eV": 0.15, "near_atoms_angstrom": {"Si149": [0.76, 0.3, -0.55], "S237": [-0.83, -0.36, 0.45], "O197": [0.39, 0.42, -2.16], "N128": [2.25, -0.72, -0.26], "N126": [1.47, 1.94, -0.33], "O196": [1.87, 0.03, 2.24], "Si175": [0.69, 3.03, 0.7], "Si179": [2.73, -1.0, 1.34], "O190": [-0.64, 0.77, 3.1], "O215": [-0.91, 3.12, 0.44], "Si161": [0.93, 1.13, 2.94], "O205": [-0.21, -2.73, -2.09], "Si111": [-0.43, 0.14, -3.52], "O218": [0.99, 2.59, 2.25], "O223": [-2.89, 2.06, -0.87], "Si178": [3.43, -0.63, -1.44], "Si165": [3.03, 2.25, -0.95], "N131": [3.48, 1.0, -2.0], "N136": [3.04, -1.23, -2.98]}}], "charges_tried_and_not_held_with_the_passivant": {"HSE06": {"+1": "a hole lay in the stack's own filled states, wholly or in part"}, "r²SCAN": {"+1": "a hole lay in the stack's own filled states, wholly or in part"}}, "run_times": ["r²SCAN relaxation in our DFT code, 6 runs (235 to 236 atoms): 57 to 162 s each on 16 vCPUs (AMD EPYC).", "search of the defect's forms with the learned potential PET-MAD, 3 runs (235 to 236 atoms): 208 to 268 s each on 16 vCPUs (AMD EPYC).", "r²SCAN single point with a search for lower states in our DFT code, 4 runs (235 to 236 atoms): 83 to 105 s each on 16 vCPUs (AMD EPYC).", "r²SCAN rough single points on the proposed forms in our DFT code, 2 runs (235 to 236 atoms): 86 to 103 s each on 16 vCPUs (AMD EPYC, Intel Xeon).", "HSE06 relaxation in our DFT code, 3 runs (235 to 236 atoms): 187 to 463 s each on 16 vCPUs (AMD EPYC).", "HSE06 single point with a search for lower states in our DFT code, 4 runs (235 to 236 atoms): 28 to 40 s each on one H200.", "HSE06 relaxation in our DFT code (235 atoms): 16 s on one H200.", "HISS single point with a search for lower states in our DFT code, 4 runs (235 to 236 atoms): 48 to 57 s each on one H200.", "TASK single point with a search for lower states in our DFT code, 4 runs (235 to 236 atoms): 86 to 137 s each on 16 vCPUs (AMD EPYC).", "r²SCAN relaxation in our DFT code, 7 runs (236 atoms): 13 to 28 s each on one H100.", "relaxations with a learned potential, and not DFT, 4 runs (236 atoms): 5 to 9 s each on one shared H100.", "r²SCAN single point with a search for lower states in our DFT code, 2 runs (236 atoms): 14 to 16 s each on one H100.", "HSE06 relaxation in our DFT code, 3 runs (236 atoms): 18 to 27 s each on one H100.", "HSE06 single point with a search for lower states in our DFT code, 2 runs (236 atoms): 33 to 45 s each on one H100.", "HISS single point with a search for lower states in our DFT code, 2 runs (236 atoms): 55 to 92 s each on one H100.", "TASK single point with a search for lower states in our DFT code, 2 runs (236 atoms): 13 to 19 s each on one H100."]}